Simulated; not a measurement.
{"formula": "CuPd2F6", "space_group": "P4_2/mnm", "property": "refractive index and optical absorption", "method": {"name": "r²SCAN by independent particles, moved to HSE06's gap, without excitons, local fields, phonons or spin–orbit coupling", "program": "dft", "known_error": "We have no test on magnets, and in our tests on 54 other crystals with direct gaps over 1.2 eV, it missed the refractive index measured below the gap by 3% on average."}, "notes": ["The onsets share the error of HSE06's gap. In our tests on 44 magnetic insulators of 3d metals, HSE06 missed the measured gap, mostly an edge of absorption, by 0.7 eV on average, and was usually too wide.", "Coordinates of k are in the reciprocal axes of the conventional cell.", "The remaining notes are on the crystal's structure and ground state.", "r²SCAN can choose the wrong magnetic order, or give one to a crystal that really has none."], "caution": "Some of these results are doubtful; see the notes after them.", "values": {"refractive_index_at_long_wavelengths": 1.8, "electronic_permittivity": 3.24, "refractive_index_at_589_nm": 1.86, "refractive_index_at_589_nm_by_polarisation": {"across c": 1.87, "along c": 1.85}, "birefringence_at_long_wavelengths": 0.012, "birefringence_at_589_nm": 0.02, "abbe_number": 16, "onset_of_direct_absorption_at_1_per_μm_eV": 3.75, "onset_above_band_gap_eV": 0.64, "onset_of_direct_absorption_at_10_per_μm_eV": 4.04, "direct_absorption_at_589_nm_per_μm": 0, "efficiency_of_an_ideal_solar_cell_0.5_μm_thick_by_direct_absorption_percent": 0.9}, "structure": {"cell": {"a": 4.846, "c": 9.968}, "sites": [["Cu", "2a", 0, 0, 0], ["Pd", "4e", 0, 0, 0.3355], ["F", "4f", 0.2801, 0.2801, 0], ["F", "8j", 0.3096, 0.3096, 0.3368]], "relaxed_in": "r²SCAN", "starting_structure": "a calculated one from the Alexandria database"}, "ground_state": {"method": "r²SCAN", "program": "dft", "energy_above_hull_meV_per_atom": 24, "magnetic_order": "antiferromagnetic"}, "notes_on_the_results": {"notes": ["Every transition is moved up by 2.63 eV, which makes the least direct gap 3.38 eV, as in HSE06. The band gap in HSE06 is 3.11 eV, and without phonons nothing is absorbed between the two.", "The transition across r²SCAN's least direct gap, at a point near k = (0.32, 0.32, 0), is forbidden or nearly so: its Kane energy 2|p|²/m is under 0.01 eV. No transition at that point up to 3.0 eV higher has a mean Kane energy of 1 eV.", "Direct absorption that is under 1 per μm, but can still matter in a thick piece, begins at the least direct gap of 3.38 eV.", "Some polarisation reaches 1 per μm at 3.42 eV, and at 3.79 eV all of them do, a spread of 0.37 eV. By axis, it is first reached at 3.79 eV across c and 3.42 eV along c. In between, the strongest absorption falls back to 1.9 per μm, at 3.78 eV.", "Up to 10 eV, the mean ε₂, smoothed, has peaks of 4.0 at 4.2 eV, 2.6 at 4.9 eV, 2.7 at 5.7 eV and 2.9 at 8.8 eV.", "Sunlight (AM1.5G) offers 1.3 mA/cm² above the band gap of 3.11 eV, of which a film 500 nm thick on a mirror, with no reflection at its front, absorbs 0.3 by direct transitions. With only the radiative loss of a perfect absorber with that gap, a film's efficiency would be 0.9%. That is as uncertain as the absorption near the edge.", "The shift exceeds the gap that it corrects, so the strength of the absorption near the edge is uncertain. Where that absorption is strong, the index is uncertain too, even at long wavelengths. In a magnet one shift for all transitions is crude, and those within an ion's own shell, which colour many such crystals, are missing.", "The remaining notes are on the crystal's structure and ground state.", "Without a U, the gap in r²SCAN of a compound with moments on an open d shell can be several times too narrow."]}, "run_times": {"this_property": ["HSE06 single point with band energies (18 atoms, 75 k-points, bands at 6 k-points, spin-polarised): 83 s on 16 vCPUs (AMD EPYC).", "r²SCAN single point with independent-particle optics, 2 runs (18 atoms, 192 k-points, spin-polarised): 37 s (1 k-point for the optics, 44 empty bands) and 16 min (72 empty bands) on 16 vCPUs (AMD EPYC).", "Together these used 4.8 vCPU-hours."]}}